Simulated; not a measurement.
{"material": "amorphous Hf₅₉Nb₂₃Al₁₈ oxide", "nominal_atomic_percent": {"Al": 5.95, "Hf": 19.5, "Nb": 7.6, "O": 66.94}, "how_its_cells_were_made": "The learned potential PET-MAD-S 1.6 cooled 6 melts of about 103 atoms (starting temperature 4100 to 4500 K) at 91 to 98 K/ps, with its pressure corrected to DFT's, to 45% of their starting temperature, and then to 300 K in a few ps. VASP, in r²SCAN+rVV10 without spin, then relaxed each glass's atoms and volume at 0 K. Springs kept the hot anions from pairing. So fast a quench leaves more disorder than a real glass has, and the composition may really crystallise or unmix.", "cells": 6, "density": {"method": "The volume that VASP's r²SCAN+rVV10 gave after the learned potential's quench.", "known_error": "It was 4% from the measured density (root mean square) in 45 oxide glasses and dense films.", "g_per_cm3": 7.49}, "thermal_conductivity": {"method": "Calculated by the harmonic theory of Allen and Feldman, in r²SCAN+rVV10 without spin, by our plane-wave PAW DFT code. That relaxed each cell's atoms again at its volume, to 0.003 eV/Å, and found its force constants by perturbation theory, at 500 eV and Γ. They were interpolated to 4×4×4 wavevectors, with the long-ranged forces of the Born charges. A mode's diffusivity sums its couplings to the others by the heat flux, and we gave that sum's delta function a Gaussian's standard deviation of 1.2 meV, which is four spacings of the lower half of the modes. The modes have Bose–Einstein statistics, and the structure is frozen at every temperature. Anharmonicity, the long free paths of sound waves, any electrons' heat and a film's interfaces are left out.", "known_error": "It usually reads low, and it failed its check on films. For about 55 bulk oxide glasses at room temperature, it gave a median 0.8 of the measured value, and 0.65 to 1.1 for eight in ten. About a quarter of those were measured as diffusivities, which we multiplied by our own heat capacities. For 19 oxide and nitride films the median was 0.8 too, but that range was 0.5 to 1.6, and it predicted the changes between one laboratory's films no better than assuming none. In–Zn and In–Ga–Zn oxides read 0.45 to 0.75, and no oxide of Hf or Zr could be checked. Other temperatures are nearly unchecked, and the cold values can be much lower still, as Si₃N₄'s was at 100 K.", "numerical_tests": "In tests on three to fourteen oxide cells each, other k-points, a higher cutoff or HSE06 moved the value at 300 K by under 2%. Twice the atoms moved Al₂O₃'s by 2%, and SiO₂'s by −1 ± 8%. VASP's force constants, with our own sum, agreed within 3% in two cells.", "at_300_k_w_per_m_k": 0.853, "its_standard_error_over_the_cells": 0.009, "by_cell_at_300_k_w_per_m_k": {"1": 0.856, "2": 0.881, "3": 0.837, "4": 0.872, "5": 0.843, "6": 0.827}, "thermal_diffusivity_at_300_k_mm2_per_s": 0.337, "by_temperature_w_per_m_k": {"100 K": 0.388, "150 K": 0.554, "200 K": 0.684, "250 K": 0.781, "300 K": 0.853, "400 K": 0.944, "500 K": 0.997, "600 K": 1.03}}, "minimum_thermal_conductivity": {"method": "Cahill and Pohl's formula, for comparison, with the speeds of sound from Voigt's averages of VASP's r²SCAN+rVV10 elastic constants. For those a learned potential proposed how the ions follow a strain.", "known_error": "For about 75 oxides and nitrides, the value at 300 K was a median 1.0 times the measured one, and 0.7 to 1.6 for eight in ten. Such cells' Young's moduli average about a fifth under the measured ones, so the speeds are probably a tenth low.", "longitudinal_and_transverse_speeds_km_per_s": [5.33, 2.77], "at_300_k_w_per_m_k": 1.0, "at_high_temperature_w_per_m_k": 1.2}, "thermodynamics": {"method": "Our harmonic sums over the same r²SCAN+rVV10 modes of our DFT code, at constant volume.", "known_error": "They weren't checked against measurements. They leave out anharmonicity, expansion, the glass transition and the configurational entropy.", "heat_capacity_j_per_g_k": {"100 K": 0.133, "150 K": 0.204, "200 K": 0.261, "250 K": 0.305, "300 K": 0.338, "400 K": 0.381, "500 K": 0.406, "600 K": 0.421}, "vibrational_entropy_at_300_k_j_per_k_and_mole_of_atoms": 18.6, "zero_point_energy_mev_per_atom": 72.6}, "vibrations": {"method": "Our sums over the same harmonic r²SCAN+rVV10 modes and Allen–Feldman diffusivities of our DFT code, with the cells pooled. A participation ratio is 1 where all atoms share a mode's energy equally.", "known_error": "They weren't checked against measurements. In four cells of various glasses, VASP's wavenumbers agreed within about 5 cm⁻¹ (root mean square). So small a cell describes the lowest band poorly, and overstates a localised mode's participation ratio.", "columns": ["per cent of the modes", "their mean diffusivity in mm²/s", "per cent of the conductivity at 300 K", "their mean participation ratio at Γ", "per cent of the infrared intensity at Γ, by the Born charges of every cell"], "by_wavenumber_per_cm": {"0 to 50": [1.3, 0.926, 4.9, 0.14, 0.1], "50 to 100": [6.9, 0.466, 12.8, 0.2, 0.8], "100 to 150": [8.8, 0.379, 13.1, 0.25, 1.6], "150 to 200": [8.3, 0.337, 10.7, 0.34, 3.5], "200 to 250": [7.8, 0.294, 8.5, 0.39, 5.8], "250 to 300": [7.6, 0.306, 8.1, 0.4, 8.5], "300 to 350": [7.2, 0.308, 7.4, 0.39, 10.8], "350 to 400": [6.8, 0.316, 6.7, 0.39, 11.2], "400 to 450": [6.9, 0.302, 6.0, 0.34, 9.3], "450 to 500": [6.7, 0.293, 5.3, 0.35, 10.8], "500 to 550": [6.2, 0.283, 4.3, 0.32, 9.3], "550 to 600": [5.5, 0.281, 3.4, 0.3, 7.9], "600 to 650": [4.6, 0.288, 2.7, 0.28, 5.5], "650 to 700": [3.7, 0.304, 2.0, 0.28, 4.6], "700 to 750": [3.3, 0.311, 1.7, 0.27, 3.0], "750 to 800": [3.2, 0.271, 1.2, 0.22, 2.5], "800 to 850": [2.7, 0.206, 0.7, 0.15, 2.0], "850 to 900": [1.6, 0.193, 0.3, 0.08, 1.8], "900 to 950": [0.7, 0.088, 0.1, 0.04, 0.6], "950 to 1000": [0.1, 0.066, 0.0, 0.02, 0.2]}}, "dielectric_response": {"method": "Perturbation theory in r²SCAN+rVV10 by our DFT code, on a shifted 2×2×2 mesh, with the ions' part from the harmonic modes at Γ. One soft mode can dominate that part in a cell, so these are medians over every cell.", "known_error": "These weren't themselves checked against measurements. In 356 oxide cells both constants were a median 2% above those of a method in VASP, whose static constant erred by about 25% against measured oxides. That one was 1.6 to 1.8 times too high for five of nine films with much La or Zr, and only 0.4 to 0.6 of the four highest measured constants, those of Nb₂O₅, SrTa₂O₆, LaLuO₃ and a bismuth borate.", "electronic_dielectric_constant": 4.38, "static_dielectric_constant": 20.4, "mean_born_charges_e": {"Al": 3.12, "Hf": 5.13, "Nb": 5.7, "O": -2.41}}, "run_times": ["r²SCAN+rVV10 relaxation, perturbation theory with a field and Allen–Feldman sums in our DFT code, 6 runs (102 to 103 atoms): 651 to 836 s each on 16 vCPUs (AMD EPYC)."]}